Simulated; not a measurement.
{"formula": "AlN", "space_group": "F-43m", "property": "Seebeck coefficient against doping and temperature", "of": {"carriers": "holes"}, "method": {"name": "Boltzmann equation at a constant relaxation time, on HSE06's bands with spin–orbit coupling, as our own script fitted them to its levels and r²SCAN's", "program": "The DFT code and BoltzTraP2 26.3.1"}, "notes": ["BoltzTraP2 interpolated the bands from 266 k-points that symmetry leaves distinct, and misses further points near the edges by about 1 meV.", "Each mass is that of one parabolic band with as many holes and the same conductivity or Seebeck coefficient.", "While one sign of carrier conducts, the coefficient depends on how the relaxation time changes with energy, and not on its length. The second set of values has scattering in proportion to the density of states, which in doped crystals missed measurements by more, nearly always falling short, and sometimes had the wrong sign.", "Doping only moves the Fermi level in the static crystal's bands, which is crude at 10²¹ per cm³. Phonon drag and polarons are left out, and whether the crystal can be so doped or so heated isn't calculated.", "The remaining notes are on the crystal's structure and ground state.", "The gap in r²SCAN is typically 20 to 30% too narrow, by our tests."], "caution": "Some of these results are doubtful; see the notes after them.", "structure": {"cell": {"a": 4.37}, "sites": [["Al", "4a", 0, 0, 0], ["N", "4c", 0.25, 0.25, 0.25]], "relaxed_in": "r²SCAN", "starting_structure": "a calculated one from the Materials Cloud three-dimensional crystals database, as copied in the data set Massive Atomic Diversity"}, "values": {"net_doping_per_cm3": [1e+18, 1e+19, 1e+20, 1e+21], "seebeck_coefficient_microvolt_per_K": {"300 K": [735, 536, 339, 150], "600 K": [811, 613, 415, 221], "900 K": [859, 661, 463, 267]}, "seebeck_coefficient_with_scattering_by_density_of_states_microvolt_per_K": {"300 K": [701, 503, 308, 128], "600 K": [783, 584, 387, 195], "900 K": [827, 629, 431, 236]}, "conductivity_over_relaxation_time_1e18_per_ohm_m_s": {"300 K": [0.021, 0.21, 2.1, 21], "600 K": [0.02, 0.2, 2.0, 20], "900 K": [0.02, 0.2, 2.0, 20]}, "fermi_level_below_the_valence_band_top_eV": {"300 K": [-0.16, -0.1, -0.04, 0.04], "600 K": [-0.37, -0.25, -0.13, 0.01], "900 K": [-0.59, -0.41, -0.23, -0.04]}, "conductivity_mass_in_electron_masses": {"300 K": [1.3, 1.3, 1.3, 1.4], "600 K": [1.4, 1.4, 1.4, 1.4], "900 K": [1.4, 1.4, 1.4, 1.4]}, "seebeck_mass_in_electron_masses": {"300 K": [6.5, 6.5, 6.4, 6.1], "600 K": [5.9, 5.9, 5.9, 5.7], "900 K": [5.6, 5.7, 5.7, 5.6]}, "highest_power_factor_over_relaxation_time_1e10_W_per_m_K2_s": {"300 K": 47, "600 K": 98, "900 K": 140}, "doping_at_that_power_factor_per_cm3": {"300 K": 9e+20, "600 K": 1e+21, "900 K": 1e+21}, "seebeck_coefficient_at_that_power_factor_microvolt_per_K": {"300 K": 156, "600 K": 221, "900 K": 267}, "gap_of_these_bands_eV": 4.55}, "ground_state": {"method": "r²SCAN", "program": "dft", "energy_above_hull_meV_per_atom": 24, "magnetic_order": "none"}, "notes_on_the_results": {"notes": ["The bands are r²SCAN's, corrected by a fit to HSE06's own levels at 64 k-points. Near the edges the fit misses a point that is left out of it by about 1 meV, on average.", "The bands have a gap of 4.55 eV, against a gap of 3.93 eV in r²SCAN with spin–orbit coupling.", "Within 0.3 eV of their top, the valence bands have maxima at Γ (one valley, shared by 2 bands) and at Γ (one valley, 0.02 eV lower).", "The highest power factor is sought among the dopings of 10¹⁷ to 10²¹ per cm³ that give the coefficient the carriers' own sign, and leave the Fermi level within 0.5 eV of the gap. At 600 and 900 K it is still rising at one of those limits.", "The remaining notes are on the crystal's structure and ground state.", "The crystal lies 24 meV per atom above another structure of this formula, a measured one (COD 9008860) in space group P6_3mc."], "on_the_method": {"known_error": "In our only tests with gaps over 1 eV in r²SCAN, on three oxides and TiCoSb, whose gaps reach 2.2 eV, it fell short of all 14 measured coefficients, typically by a third."}}, "run_times": {"this_property": ["r²SCAN+SOC single point with band energies, 5 runs (2 atoms, 432 k-points): from 4 s (bands at 15 k-points) to 6 s (bands at 143 k-points) on 4 vCPUs (AMD EPYC), summing to 25 s.", "Gaussian-process model of a hybrid's correction to the bands, 3 runs: 2 s each on 4 vCPUs (AMD EPYC), summing to 6 s.", "HSE06+SOC single point with band energies, 2 runs (2 atoms, 6×6×6 k-mesh, light settings): 9 s (bands at 28 k-points) and 9 s (bands at 20 k-points) on 16 vCPUs (AMD EPYC).", "BoltzTraP2, band interpolation and Boltzmann transport (2 atoms, 8 bands, 266 irreducible k-points): 13 s on 4 vCPUs (AMD EPYC).", "BoltzTraP2, band interpolation and search for valleys (2 atoms, 8 bands, 266 irreducible k-points): 10 s on 4 vCPUs (AMD EPYC).", "Together these used 8.4 vCPU-minutes."]}}